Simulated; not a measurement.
{"formula": "LiP", "space_group": "P2_1/c", "property": "elastic stiffness", "method": {"name": "r²SCAN, from the stresses under strains of about 1% with the atoms relaxed, at 0 K", "program": "dft", "known_error": "In our tests of r²SCAN on semiconductors and insulators without moments, the bulk modulus was typically 6% from the measured one (167 crystals), and the shear modulus 4%, mostly too high (57)."}, "notes": ["The constants are the independent ones, in Voigt's notation, with x along a and y in the plane of a and b.", "The first three moduli are a polycrystal's, as Hill's means of Reuss's and Voigt's bounds, and they give the sound speeds and the Debye temperature. The hydrostatic bulk modulus is a single crystal's, in the limit of zero pressure. The minimum conductivity is Cahill's estimate of what vibrations alone would carry in the same solid fully disordered, at high temperature, and isn't the crystal's.", "An elastically stable crystal can still have unstable vibrations.", "The remaining notes are on the crystal's structure and ground state.", "The gap in r²SCAN is typically 20 to 30% too narrow, by our tests."], "values": {"bulk_modulus_GPa": 42.6, "shear_modulus_GPa": 28.8, "young_modulus_GPa": 70.4, "poisson_ratio": 0.22, "elastically_stable": true, "elastic_constants_GPa": {"C11": 79.0, "C12": 26.4, "C13": 22.3, "C22": 90.4, "C23": 22.3, "C33": 73.9, "C44": 30.6, "C55": 24.1, "C66": 33.4, "C15": 0.6, "C25": -2.9, "C35": 4.3, "C46": -2.0}, "density_g_per_cm3": 2.01, "hydrostatic_bulk_modulus_GPa": 42.3, "bulk_modulus_bounds_GPa": [42.3, 42.8], "shear_modulus_bounds_GPa": [28.4, 29.1], "universal_anisotropy_index": 0.13, "bulk_over_shear_modulus": 1.48, "young_moduli_along_x_y_z_GPa": [67.6, 77.6, 64.0], "linear_compressibilities_along_x_y_z_per_TPa": [7.9, 6.43, 9.27], "longitudinal_sound_speed_km_per_s": 6.34, "transverse_sound_speed_km_per_s": 3.78, "mean_sound_speed_km_per_s": 4.19, "debye_temperature_K": 498, "minimum_lattice_thermal_conductivity_W_per_m_K": 1.2}, "measured": ["Measured: density 2.022 g/cm³ (LiAs type, single crystal, X-ray density, X-ray diffraction)."], "structure": {"cell": {"a": 5.602, "b": 4.948, "c": 10.236, "beta": 117.98}, "sites": [["Li", "4e", 0.2159, 0.1132, 0.329], ["Li", "4e", 0.2266, 0.6587, 0.5308], ["P", "4e", 0.3059, 0.157, 0.6127], ["P", "4e", 0.3167, 0.6057, 0.2923]], "relaxed_in": "r²SCAN", "starting_structure": "a measured one from the Crystallography Open Database"}, "ground_state": {"method": "r²SCAN", "program": "dft", "energy_above_hull_meV_per_atom": 0, "magnetic_order": "none"}, "run_times": {"this_property": ["r²SCAN relaxation in a fixed cell for the elastic constants, 9 runs (16 atoms, 80 k-points): from 5 s (4 steps) to 12 s (6 steps) on 16 vCPUs (AMD EPYC), summing to 84 s."]}}